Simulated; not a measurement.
{"formula": "Cs3Sb2Cl9", "space_group": "P-3m1", "property": "relaxed structure and ground state", "method": {"name": "r²SCAN-L", "program": "VASP 6.6.1", "in_general": "The crystal is relaxed with density functional theory in VASP, a plane-wave PAW code, using r²SCAN-L, a meta-GGA functional that takes the density's Laplacian in place of the orbitals' kinetic energy, with spin. DFT starts from a learned potential's guess (PET-MAD or PET-OMat) where that lies near the starting structure, and from the starting structure too where the guess goes far. A few collinear magnetic orders are tried wherever a moment survives, and the relaxation keeps the starting symmetry unless such an order lowers it. All this is at 0 K, for perfectly ordered crystals, without zero-point energy, spin–orbit coupling, a Hubbard U or long-range dispersion forces. VASP gives the energies, forces and stresses, and our own optimiser moves the atoms and the cell, with the stress corrected for the finite cutoff. With moments it converges badly in VASP at these settings. In our tests on 16 small magnets a tenth of its runs failed, and only four crystals had a result after four or more hours on 16 CPUs. Four elements that it doesn't take here converged in it to energies that seem too low by over 0.1 eV per atom, and a compound could do the same.", "caveats": ["In our tests this functional took one or more elements, which it isn't run on, to energies that seem too low by over 0.1 eV per atom. A compound could do the same."]}, "structure": {"cell": {"a": 7.599, "c": 9.316}, "sites": [["Cs", "1a", 0, 0, 0], ["Cs", "2d", "1/3", "2/3", 0.3298], ["Sb", "2d", "1/3", "2/3", 0.8105], ["Cl", "3e", 0.5, 0, 0], ["Cl", "6i", 0.1742, 0.8258, 0.6624]], "relaxed_in": "r²SCAN-L", "starting_structure": "a measured one from the Crystallography Open Database", "before_relaxation": {"space_group": "P321", "cell": {"a": 7.633, "c": 9.345}, "sites": [["Cs", "1a", 0, 0, 0], ["Cs", "2d", "1/3", "2/3", 0.3241], ["Sb", "2d", "1/3", "2/3", 0.8139], ["Cl", "3e", 0.4706, 0, 0], ["Cl", "6g", 0.1517, 0.7947, 0.6781]]}}, "values": {"volume_Å3_per_atom": 33.28, "density_g_per_cm3": 3.43, "formation_energy_eV_per_atom": -1.597, "band_gap_eV": 2.46, "least_direct_gap_eV": 2.59, "magnetic_order": "none"}, "measured": ["The calculation began from the structure of COD 8104220 (Zeitschrift für Kristallographie 134, 142, 1971)."], "notes_on_the_results": {"notes": ["Relaxed Cs₃Sb₂Cl₉: space group P-3m1, 14 atoms in the primitive cell, 33.28 Å³ per atom, 3.43 g/cm³", "The crystal began in space group P321 with 14 atoms in the primitive cell, and ended within 0.03 Å of this higher symmetry.", "Neighbours: Cs1 has 12 Cl (6 at 3.80 and 6 at 3.89 Å) [CsCl₁₂ cuboctahedron]. Cs2 has 12 Cl (3 at 3.74, 3 at 3.78 and 6 at 3.80 Å) [CsCl₁₂ cuboctahedron]. Sb has 6 Cl (3 at 2.51 and 3 at 2.82 Å). Cl1 has 2 Sb at 2.82 Å (180° apart) and 4 Cs (2 at 3.78 and 2 at 3.80 Å). Cl2 has 1 Sb at 2.51 Å and 4 Cs (1 at 3.74, 2 at 3.80 and 1 at 3.89 Å).", "DFT ends in this structure both from the starting structure and from a learned potential's guess.", "Formation energy: −1.597 eV per atom, from bcc Cs (space group Im-3m), rhombohedral Sb (space group R-3m) and Cl₂ molecules.", "Magnetism: no moments survive from a start with parallel spins.", "Band gap (r²SCAN-L): 2.46 eV, indirect, from Γ to a point near k = (0, 0.11, 0.44). The least direct gap is 2.59 eV, at Γ. Here k is in the reciprocal axes of the conventional cell."]}, "run_times": {"this_calculation": ["VASP, r²SCAN-L single point, 2 runs (14 atoms, 18 k-points, spin-polarised, light settings): 7.6 to 13 min each on 4 vCPUs (AMD EPYC).", "The learned potential PET-OMat, finite-difference Hessian to precondition DFT's relaxation, 3 runs (14 atoms): 10 to 11 s each on 4 vCPUs (AMD EPYC), summing to 32 s.", "VASP, r²SCAN-L relaxation, 3 runs (14 atoms): from 6.3 min (4×4×4 k-mesh, 3 steps) to 9.7 min (9 k-points, 7 steps) on 16 vCPUs (AMD EPYC), summing to 23 min.", "VASP, r²SCAN-L single point with band energies (14 atoms, 18 k-points, bands at 39 k-points): 4.2 min on 16 vCPUs (AMD EPYC).", "Together these used 8.8 vCPU-hours."]}}